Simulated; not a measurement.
{"material": "amorphous Sb₅₀As₁₉S₃₁", "nominal_atomic_percent": {"As": 19.0, "S": 31.0, "Sb": 50.0}, "how_its_cells_were_made": "A learned potential (a NEP) cooled 6 melts of about 100 atoms (starting temperature 1200 K) at 0.7 K/ps, under 0.3 GPa, and another, PET-MAD, annealed them. VASP, in r²SCAN+rVV10 without spin, then relaxed each glass's atoms and volume at 0 K. The melts were cooled under a load, which was chosen to bring six trial glasses near their measured densities. So fast a quench leaves more disorder than a real glass has, and the composition may really crystallise or unmix.", "cells": 6, "density": {"method": "The volume that VASP's r²SCAN+rVV10 gave after the learned potential's quench.", "known_error": "It was about 4% under the measured density in 32 chalcogenide glasses and films.", "g_per_cm3": 5.0}, "thermal_conductivity": {"method": "Calculated by the harmonic theory of Allen and Feldman, in r²SCAN+rVV10 without spin, by our plane-wave PAW DFT code. That relaxed each cell's atoms again at its volume, to 0.003 eV/Å, and found its force constants by perturbation theory, at 300 eV and Γ. They were interpolated to 4×4×4 wavevectors, with the long-ranged forces of the Born charges. Those forces are left out in cells 1, 2 and 4, and the levels there are smeared by 0.05 eV. A mode's diffusivity sums its couplings to the others by the heat flux, and we gave that sum's delta function a Gaussian's standard deviation of 0.4 to 0.44 meV, which is four spacings of the lower half of the modes. The modes have Bose–Einstein statistics, and the structure is frozen at every temperature. Anharmonicity, the long free paths of sound waves, any electrons' heat and a film's interfaces are left out.", "known_error": "It usually reads low, and it failed its check on changes. For about 35 chalcogenide glasses and films at room temperature, it gave a median of about 0.75 of the measured value, and 0.6 to 1.15 for eight in ten. Most bulk selenides read about 0.7, as did Ge₂Sb₂Te₅, the best-measured film, while one laboratory's films and two Te-rich glasses mostly read high. It followed the changes among bulk Ge–Ga–Se glasses, but among like tellurides it did worse than assuming none. Other temperatures are unchecked, and many such glasses soften or crystallise below 600 K.", "numerical_tests": "In tests on about ten chalcogenide cells, another k-point moved the value at 300 K by up to 4%, and the recommended 500 eV by about 1% at most. Leaving out the Born charges' forces lowered it by 2 to 6%. VASP's force constants, with our own sum, gave 7% more in one cell. Twice the atoms moved GeSe₂'s by −1 ± 3%.", "cautions": ["Some of these results are doubtful; see the notes after them."], "at_300_k_w_per_m_k": 0.174, "its_standard_error_over_the_cells": 0.004, "by_cell_at_300_k_w_per_m_k": {"1": 0.175, "2": 0.158, "3": 0.167, "4": 0.177, "5": 0.177, "6": 0.187}, "thermal_diffusivity_at_300_k_mm2_per_s": 0.125, "by_temperature_w_per_m_k": {"100 K": 0.154, "150 K": 0.165, "200 K": 0.17, "250 K": 0.172, "300 K": 0.174, "400 K": 0.175, "500 K": 0.176, "600 K": 0.176}, "notes_on_the_results": {"cautions": ["In cells 1 and 2, some interpolated modes away from Γ are imaginary, and are left out.", "In cell 1, halving or doubling the Gaussian changes the value at 300 K by 14%.", "In cell 1, halving or doubling the Gaussian changes the value at 100 K by 15%.", "Cell 2: Its response to a field was very uneven, or off by over 10% by the program's estimate, so it was run again without the field."]}}, "minimum_thermal_conductivity": {"method": "Cahill and Pohl's formula, for comparison, with the speeds of sound from Voigt's averages of VASP's r²SCAN+rVV10 elastic constants. For those a learned potential proposed how the ions follow a strain.", "known_error": "It reads high. For about 35 chalcogenides, the value at 300 K was a median 1.3 times the measured one, and 1.1 to 2.1 for eight in ten. Such cells' Young's moduli average about 14% under the measured ones, so the speeds are probably a little low.", "longitudinal_and_transverse_speeds_km_per_s": [2.65, 1.48], "at_300_k_w_per_m_k": 0.33, "at_high_temperature_w_per_m_k": 0.34}, "thermodynamics": {"method": "Our harmonic sums over the same r²SCAN+rVV10 modes of our DFT code, at constant volume.", "known_error": "They weren't checked against measurements. They leave out anharmonicity, expansion, the glass transition and the configurational entropy.", "heat_capacity_j_per_g_k": {"100 K": 0.204, "150 K": 0.243, "200 K": 0.262, "250 K": 0.272, "300 K": 0.278, "400 K": 0.284, "500 K": 0.287, "600 K": 0.289}, "vibrational_entropy_at_300_k_j_per_k_and_mole_of_atoms": 40.5, "zero_point_energy_mev_per_atom": 26.8}, "vibrations": {"method": "Our sums over the same harmonic r²SCAN+rVV10 modes and Allen–Feldman diffusivities of our DFT code, with the cells pooled. A participation ratio is 1 where all atoms share a mode's energy equally.", "known_error": "They weren't checked against measurements. In four cells of various glasses, VASP's wavenumbers agreed within about 5 cm⁻¹ (root mean square). So small a cell describes the lowest band poorly, and overstates a localised mode's participation ratio.", "columns": ["per cent of the modes", "their mean diffusivity in mm²/s", "per cent of the conductivity at 300 K", "their mean participation ratio at Γ", "per cent of the infrared intensity at Γ, by the Born charges of cells 3, 5 and 6"], "by_wavenumber_per_cm": {"0 to 20": [1.6, 0.649, 8.9, 0.27, 0.6], "20 to 40": [7.7, 0.336, 21.8, 0.42, 1.4], "40 to 60": [11.1, 0.244, 22.8, 0.44, 2.3], "60 to 80": [10.7, 0.177, 15.8, 0.42, 2.8], "80 to 100": [8.6, 0.128, 9.2, 0.38, 3.8], "100 to 120": [7.2, 0.082, 4.8, 0.3, 4.6], "120 to 140": [6.7, 0.061, 3.3, 0.21, 7.9], "140 to 160": [7.7, 0.054, 3.4, 0.19, 9.4], "160 to 180": [6.7, 0.037, 2.0, 0.14, 7.0], "180 to 200": [6.0, 0.025, 1.2, 0.09, 6.0], "200 to 220": [4.7, 0.02, 0.7, 0.07, 5.4], "220 to 240": [3.2, 0.027, 0.7, 0.07, 6.0], "240 to 260": [3.3, 0.04, 1.0, 0.07, 8.0], "260 to 280": [3.3, 0.046, 1.1, 0.09, 10.5], "280 to 300": [4.7, 0.051, 1.7, 0.1, 10.2], "300 to 320": [3.6, 0.04, 1.0, 0.09, 7.3], "320 to 340": [2.6, 0.026, 0.5, 0.07, 5.3], "340 to 360": [0.7, 0.007, 0.0, 0.04, 0.9], "360 to 380": [0.1, 0.005, 0.0, 0.02, 0.5]}}, "dielectric_response": {"method": "Perturbation theory in r²SCAN+rVV10 by our DFT code, on one shifted k-point, with the ions' part from the harmonic modes at Γ. One soft mode can dominate that part in a cell, so these are medians over cells 3, 5 and 6.", "known_error": "These weren't checked against measurements, and defect levels in a quenched cell's gap can inflate them. In 99 chalcogenide cells the electronic constant was a median 6% above that of a method in VASP, and the static one 9%. In cells 3, 5 and 6, the program warned that the k-points may be too few for this response.", "electronic_dielectric_constant": 17.5, "static_dielectric_constant": 32.5, "mean_born_charges_e": {"As": -0.64, "S": -2.68, "Sb": 1.85}}, "run_times": ["r²SCAN+rVV10 relaxation, perturbation theory and Allen–Feldman sums in our DFT code, 3 runs (98 to 102 atoms): 626 to 700 s each on 16 vCPUs (AMD EPYC).", "r²SCAN+rVV10 relaxation, perturbation theory with a field and Allen–Feldman sums in our DFT code, 4 runs (98 to 102 atoms): 648 to 902 s each on 16 vCPUs (AMD EPYC)."]}